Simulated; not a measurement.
{"formula": "MgZrPtCu", "space_group": "F-43m", "property": "orbital make-up of the electronic states", "method": {"name": "r²SCAN, with Löwdin's projections of the states", "program": "our DFT code", "known_error": "In our tests on 61 crystals, our DFT code and VASP agreed within 0.05 eV on a centre and 1 point on a share nine times in ten, but another choice of orbitals often changes a share by 10 to 60% of itself, and typically moves a centre by 0.1 eV, or by 0.3 for an early metal's d and 0.7 for a metal's p."}, "notes": ["Our DFT code projects the states on free atoms' orbitals, made orthogonal by Löwdin's method, and our own script averages over energy, so counts and shares are approximate.", "A shell's centre is the mean energy of the middle 80% of its filled states, over all its element's atoms, and its marks are the means around their 10% and 90% points. Its count includes its share of the bonds, so a formally empty shell has one too.", "Energies are from the Fermi level, and states are counted down to −12 eV, or −17 for Zr 4d. A shell may have gaps between its marks, so its centre is a mean and needn't be a level. Weight in a distant band can pull a mark far out, and the centre too.", "Densities of states are of both spins, and are converged to about 5%, except beside narrow peaks and in dips. Those at the Fermi level are averaged over about 0.1 eV, so beside a steep edge they take in its tail.", "The rest of the states lies in shells that aren't named, such as most elements' outer s, or in no orbital, as between the atoms. Most metals' empty p shells aren't projected on, so their neighbours' counts and shares take in part of that weight.", "These states are calculated without spin–orbit coupling, which would split Pt 5d."], "values": {"filled_shells": {"Zr 4d": {"electrons_per_atom": 3.3, "centre_eV": -2.59, "lower_mark_eV": -5.0, "upper_mark_eV": -0.3}, "Pt 5d": {"electrons_per_atom": 9.0, "centre_eV": -3.82, "lower_mark_eV": -4.9, "upper_mark_eV": -2.4}, "Cu 3d": {"electrons_per_atom": 9.7, "centre_eV": -3.14, "lower_mark_eV": -4.1, "upper_mark_eV": -2.4}}, "states_at_the_fermi_level_per_eV_per_atom": 0.61, "mean_states_per_eV_per_atom_in_ranges_from_the_fermi_level": {"−1.5 to 0 eV": 0.51, "−0.3 to 0 eV": 0.62, "0 to 0.3 eV": 0.67, "0 to 1.5 eV": 0.35}, "shares_at_the_fermi_level_percent": {"Zr 4d": 56, "Pt 5d": 10, "Cu 3d": 8, "the rest": 27}, "states_at_the_fermi_level_per_eV_per_atom_of_its_element": {"Zr 4d": 1.37, "Pt 5d": 0.23, "Cu 3d": 0.2}}, "structure": {"cell": {"a": 6.442}, "sites": [["Mg", "4a", 0, 0, 0], ["Zr", "4b", 0.5, 0.5, 0.5], ["Pt", "4c", 0.25, 0.25, 0.25], ["Cu", "4d", 0.75, 0.75, 0.75]], "relaxed_in": "r²SCAN", "starting_structure": "a calculated one from the Alexandria database"}, "ground_state": {"method": "r²SCAN", "program": "our DFT code", "energy_above_hull_meV_per_atom": 27, "magnetic_order": "none"}, "notes_on_the_results": {"notes": ["Within 1.5 eV of the Fermi level the density of states, per eV and atom and averaged over about 0.1 eV, is highest (0.69) at +0.20 eV. It stays above half of that from −1.18 to +0.42 eV. Within 1.5 eV of the Fermi level it is lowest (0.14) at +0.60 eV."]}, "run_times": {"this_property": ["Our DFT code, r²SCAN single point with density of states (4 atoms, 10×10×10 k-mesh, 18×18×18 k-mesh for the density of states): 20 s on 4 vCPUs (AMD EPYC)."]}}